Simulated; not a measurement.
{"material": "amorphous SiO₂/largely crystalline HfO₂ with an oxide layer of 75% La and 25% Hg", "family": "dipole layers between amorphous silica and largely crystalline hafnia", "design": {"dopant": "La", "codopant": "Hg", "share": 25}, "added_cations_1e14_per_cm2": {"Hg": 1.81, "La": 5.44}, "method": "Learned potentials made this structure. NEP89 quenched the two films, and PET-MAD relaxed them, and then, with every mass set to 25 u, melted the middle of the stack at 5000 K, held it at 3200 K for 4.5 ps, cooled it to 1400 K in 9 ps and then to 100 K, and relaxed it. r²SCAN at 500 eV (PAW, Γ point, dipole correction) then relaxed it for up to 12 steps, towards 0.12 eV/Å. Atoms tagged 0 stayed where the potentials put them, and those tagged 2 moved as one body. The undoped stacks' and crystalline oxides' values were calculated beforehand in the DFT code, with the same PAW files. A threshold shift is the vacuum step of a blank, which is the same stack with a layer of HfO₂, less this stack's.", "check_against_measurements": "This method missed its check: for six elements, differences between mean shifts were 0.32 V off, where 0.25 was allowed and predicting no change gives 0.44. That supports a large change's direction, and not its size. The other quantities are unchecked. No measured shift was compared for Hg.", "limits": "There is no silicon channel, gate metal or fixed charge, and the layer was put at the interface by hand. The potentials have no explicit long-range electrostatics. PET-MAD's energies favour large dipoles more than r²SCAN's do, so it probably exaggerates differences between layers. The slab's free faces can set its gap. The melt's height is fixed by an assumed volume for each oxide, which the added thickness mostly repeats.", "note": "This is one small glass. Its step scatters from glass to glass by 0.6 to 1.2 V, depending on the layer, so only the mean of many is a prediction. A state's shares are as the DFT code divides it among the atoms, and another division would give other shares.", "zero_of_the_shifts": "The blank only adds HfO₂ to HfO₂, which should shift nothing, yet its vacuum step lies 0.26 ± 0.05 V from that of the stack with no layer, for an unknown cause. So the zero of these shifts is unsure by about that much, and those from the blank were mostly more negative than the measured ones.", "threshold_shift_of_all_cells_V": {"mean": -0.756, "standard_error": 0.068, "cells": 102, "mean_from_the_stack_with_no_layer": -0.483}, "r2SCAN": {"vacuum_step_hafnia_less_silica_eV": -0.463, "slab_gap_eV": 1.529, "highest_filled_state_shares": {"Si": 0.0, "O": 0.95, "Hf": 0.05, "La": 0.0, "Hg": 0.0}, "lowest_empty_state_shares": {"Si": 0.02, "O": 0.5, "Hf": 0.03, "La": 0.03, "Hg": 0.42}, "threshold_shift_V": -0.499, "largest_force_left_eV_per_angstrom": 0.598, "dopants": {"Hg": {"effective_coordination_number": 3.46, "oxygen_bond_angstrom": 2.266, "share_of_its_oxygens_on_Si": 0.25, "share_of_its_oxygens_on_Hf": 0.62}, "La": {"effective_coordination_number": 4.96, "oxygen_bond_angstrom": 2.391, "share_of_its_oxygens_on_Si": 0.42, "share_of_its_oxygens_on_Hf": 0.47}}, "Si_O_Si_bridges": 43, "oxygens_on_one_Si": 9, "O_O_bonds": 0}, "structure_from_the_learned_potentials": {"cell_angstrom": [10.5, 10.5, 29.0], "elements": "Si O Si O O Si Si O Si O O O O Si O Si O O O O Si O Si O O Si Si Si O O O O Si O O Si O O O Si O O O Si O Si O O O O O O O Si Si O O O O O O O Si Si Si O Si O O Si O O Hf Hf Hf Hf Hf O O O Hf Hf O Hf Hf O O O O O O Hf O O O O O O Hf Hf O Hf O O O O O O Hf O O O Hf O Hf O Hf Hf O O O O O Hf O Hf O O O O O Hf Hf O Hf Hf O O O O O O O O O La O O O La La O O O La Hg La O O Hg La O O", "tags": "1111001010010000000001011110000101010010101000101011001100011111111100112221222221112211211212121111121211121212221211212212121212211221211121221111111111111111111", "positions_angstrom": [[7.941, 5.201, 8.541], [4.455, 9.14, 12.631], [2.768, 1.694, 10.571], [2.397, 10.329, 13.804], [0.617, 8.298, 5.538], [5.634, 7.336, 8.218], [5.438, 8.061, 13.407], [6.863, 6.361, 8.668], [9.288, 0.33, 11.119], [8.092, 10.269, 7.614], [0.619, 5.64, 5.673], [4.964, 7.654, 9.669], [3.835, 1.949, 5.047], [0.667, 4.243, 6.503], [4.625, 6.351, 7.392], [8.202, 0.136, 6.019], [4.425, 3.103, 7.289], [7.179, 9.641, 5.207], [0.771, 4.534, 8.102], [8.822, 2.155, 8.248], [4.677, 1.736, 8.127], [8.219, 4.393, 9.91], [8.435, 2.931, 6.881], [1.83, 0.7, 9.695], [9.921, 4.123, 11.994], [5.631, 4.772, 12.293], [3.842, 0.108, 13.13], [1.352, 7.004, 6.133], [7.817, 1.752, 5.896], [5.42, 7.312, 5.046], [9.778, 3.491, 6.181], [10.116, 9.847, 10.085], [3.579, 0.453, 5.69], [10.097, 1.707, 11.283], [2.006, 3.444, 6.071], [4.589, 6.62, 10.855], [9.753, 10.49, 5.539], [1.272, 7.04, 7.767], [3.052, 6.772, 11.234], [5.799, 8.831, 5.612], [5.493, 6.77, 12.291], [2.869, 7.014, 5.585], [3.566, 1.029, 11.819], [7.788, 0.97, 8.662], [6.238, 1.427, 8.451], [0.658, 9.84, 6.035], [9.285, 6.061, 8.178], [2.009, 0.063, 5.48], [9.072, 10.225, 12.561], [0.725, 9.852, 7.644], [7.938, 0.597, 10.218], [2.121, 7.784, 16.464], [3.978, 0.544, 7.268], [3.627, 3.347, 5.893], [1.58, 7.41, 10.888], [1.847, 2.909, 11.178], [5.976, 8.555, 7.205], [4.214, 4.76, 5.294], [7.401, 4.099, 7.404], [0.686, 6.264, 10.148], [1.85, 8.623, 9.837], [3.772, 9.72, 18.124], [8.558, 4.849, 11.453], [0.347, 6.003, 8.612], [0.438, 2.83, 12.08], [4.681, 4.207, 13.389], [1.006, 9.887, 9.265], [8.607, 6.42, 11.55], [4.566, 9.791, 5.129], [4.319, 6.324, 5.789], [0.862, 2.484, 13.612], [5.042, 5.051, 10.769], [6.885, 4.439, 22.422], [9.472, 2.686, 23.521], [4.222, 9.688, 23.514], [2.668, 4.41, 18.396], [9.474, 9.686, 23.518], [8.325, 0.94, 23.946], [5.476, 6.187, 21.938], [2.754, 6.188, 22.133], [1.638, 4.439, 22.425], [5.136, 6.203, 19.811], [4.051, 0.93, 19.991], [0.012, 2.718, 19.798], [9.471, 6.185, 23.52], [5.516, 4.442, 23.897], [9.367, 7.873, 20.031], [1.394, 4.456, 20.287], [0.266, 7.941, 23.887], [1.207, 9.652, 18.251], [6.608, 2.74, 18.293], [1.638, 7.94, 22.417], [7.758, 8.059, 16.579], [8.324, 4.439, 23.949], [1.402, 7.916, 20.235], [0.265, 4.434, 23.895], [6.557, 6.123, 18.406], [1.387, 0.943, 20.2], [2.627, 7.978, 18.449], [2.543, 0.956, 18.381], [6.632, 0.951, 20.234], [6.887, 7.934, 22.419], [3.04, 4.415, 16.292], [2.751, 2.691, 22.137], [9.031, 6.118, 18.251], [4.1, 7.992, 19.994], [3.842, 2.59, 18.138], [0.227, 2.681, 21.939], [5.195, 2.627, 19.745], [8.006, 6.185, 22.127], [4.1, 4.396, 19.912], [5.472, 2.697, 21.938], [6.888, 0.939, 22.419], [2.751, 9.69, 22.126], [10.458, 9.673, 19.81], [5.514, 0.94, 23.886], [7.976, 1.02, 18.461], [5.155, 9.746, 19.771], [8.325, 7.932, 23.946], [9.324, 4.435, 20.17], [8.001, 2.691, 22.132], [3.075, 7.943, 23.944], [9.042, 9.622, 18.329], [4.222, 2.69, 23.523], [9.377, 0.973, 19.979], [1.636, 0.939, 22.419], [4.765, 0.814, 14.252], [3.075, 0.937, 23.945], [3.793, 6.242, 18.238], [0.224, 9.69, 21.933], [5.516, 7.939, 23.89], [7.787, 7.946, 18.624], [7.86, 4.417, 18.761], [3.074, 4.442, 23.954], [4.223, 6.19, 23.523], [10.496, 6.137, 19.854], [5.474, 9.685, 21.93], [1.998, 1.198, 16.312], [9.096, 2.801, 18.243], [6.609, 4.404, 20.338], [0.231, 6.184, 21.94], [1.328, 2.79, 18.313], [0.265, 0.934, 23.893], [7.998, 9.686, 22.137], [1.215, 6.112, 18.265], [6.509, 9.862, 15.825], [4.665, 7.633, 14.736], [6.887, 8.608, 13.728], [3.943, 2.071, 9.531], [2.318, 8.101, 14.302], [3.111, 2.611, 14.856], [8.184, 0.769, 16.376], [0.053, 9.016, 14.888], [6.494, 9.779, 18.239], [9.155, 7.951, 13.102], [7.446, 5.784, 15.474], [10.262, 7.468, 16.615], [0.952, 7.78, 12.294], [9.385, 6.336, 14.87], [4.992, 5.246, 16.004], [0.02, 0.691, 15.211], [6.587, 7.988, 20.283], [7.189, 4.375, 12.313]]}, "structure_after_r2SCAN": {"cell_angstrom": [10.5, 10.5, 29.0], "elements": "Si O Si O O Si Si O Si O O O O Si O Si O O O O Si O Si O O Si Si Si O O O O Si O O Si O O O Si O O O Si O Si O O O O O O O Si Si O O O O O O O Si Si Si O Si O O Si O O Hf Hf Hf Hf Hf O O O Hf Hf O Hf Hf O O O O O O Hf O O O O O O Hf Hf O Hf O O O O O O Hf O O O Hf O Hf O Hf Hf O O O O O Hf O Hf O O O O O Hf Hf O Hf Hf O O O O O O O O O La O O O La La O O O La Hg La O O Hg La O O", "tags": "1111001010010000000001011110000101010010101000101011001100011111111100112221222221112211211212121111121211121212221211212212121212211221211121221111111111111111111", "positions_angstrom": [[7.938, 5.201, 8.523], [4.21, 9.266, 12.536], [2.747, 1.809, 10.516], [2.217, 10.702, 13.515], [0.617, 8.298, 5.538], [5.634, 7.336, 8.218], [5.28, 8.254, 13.246], [6.863, 6.361, 8.668], [9.287, 0.486, 11.094], [8.092, 10.269, 7.614], [0.619, 5.64, 5.673], [4.908, 7.634, 9.65], [3.835, 1.949, 5.047], [0.667, 4.243, 6.503], [4.625, 6.351, 7.392], [8.202, 0.136, 6.019], [4.425, 3.103, 7.289], [7.179, 9.641, 5.207], [0.771, 4.534, 8.102], [8.822, 2.155, 8.248], [4.677, 1.736, 8.127], [8.204, 4.376, 9.883], [8.435, 2.931, 6.881], [1.826, 0.744, 9.714], [9.947, 4.321, 11.924], [5.726, 5.03, 12.413], [3.742, 0.313, 12.99], [1.352, 7.004, 6.133], [7.817, 1.752, 5.896], [5.42, 7.312, 5.046], [9.778, 3.491, 6.181], [10.116, 9.951, 10.12], [3.579, 0.453, 5.69], [10.009, 1.908, 11.149], [2.006, 3.444, 6.071], [4.495, 6.629, 10.84], [9.753, 10.49, 5.539], [1.272, 7.04, 7.767], [2.979, 6.828, 11.276], [5.799, 8.831, 5.612], [5.462, 6.94, 12.22], [2.869, 7.014, 5.585], [3.714, 1.241, 11.695], [7.788, 0.97, 8.662], [6.238, 1.427, 8.451], [0.658, 9.84, 6.035], [9.279, 6.062, 8.15], [2.009, 0.063, 5.48], [9.108, 10.458, 12.59], [0.725, 9.852, 7.644], [7.906, 0.609, 10.227], [1.913, 7.665, 16.163], [3.978, 0.544, 7.268], [3.627, 3.347, 5.893], [1.503, 7.43, 10.865], [1.822, 2.984, 11.187], [5.976, 8.555, 7.205], [4.214, 4.76, 5.294], [7.401, 4.099, 7.404], [0.68, 6.253, 10.124], [1.798, 8.652, 9.841], [3.423, 9.692, 17.853], [8.566, 4.98, 11.364], [0.336, 6.002, 8.59], [0.37, 2.967, 12.017], [4.985, 4.686, 13.752], [0.992, 9.939, 9.264], [8.563, 6.559, 11.261], [4.566, 9.791, 5.129], [4.319, 6.324, 5.789], [0.626, 2.576, 13.569], [4.962, 5.067, 10.939], [6.511, 4.428, 22.131], [9.098, 2.675, 23.23], [3.848, 9.677, 23.223], [2.241, 4.374, 18.197], [9.1, 9.674, 23.227], [7.951, 0.928, 23.655], [5.102, 6.176, 21.647], [2.38, 6.177, 21.842], [1.264, 4.428, 22.134], [4.817, 6.168, 19.483], [3.672, 0.933, 19.68], [-0.367, 2.719, 19.545], [9.097, 6.173, 23.229], [5.142, 4.43, 23.606], [8.992, 7.888, 19.771], [1.014, 4.456, 19.98], [-0.108, 7.93, 23.596], [0.87, 9.593, 18.006], [6.242, 2.729, 18.016], [1.264, 7.928, 22.126], [7.471, 8.088, 16.298], [7.95, 4.428, 23.658], [1.02, 7.898, 19.969], [-0.109, 4.423, 23.604], [6.14, 5.985, 17.839], [1.003, 0.911, 19.92], [2.246, 7.976, 18.246], [2.143, 0.894, 18.154], [6.244, 0.946, 19.941], [6.513, 7.922, 22.128], [2.349, 4.483, 16.068], [2.377, 2.68, 21.846], [8.66, 6.146, 17.974], [3.731, 7.954, 19.713], [3.456, 2.561, 17.728], [-0.147, 2.67, 21.648], [4.813, 2.612, 19.444], [7.632, 6.174, 21.836], [3.733, 4.362, 19.617], [5.098, 2.686, 21.647], [6.514, 0.928, 22.128], [2.377, 9.678, 21.835], [10.1, 9.676, 19.555], [5.14, 0.929, 23.595], [7.624, 1.039, 18.27], [4.774, 9.729, 19.505], [7.951, 7.92, 23.655], [8.948, 4.444, 19.882], [7.627, 2.679, 21.841], [2.701, 7.931, 23.653], [8.672, 9.677, 18.094], [3.848, 2.679, 23.232], [9.001, 0.991, 19.753], [1.262, 0.927, 22.128], [4.628, 0.854, 14.22], [2.701, 0.926, 23.654], [3.431, 6.211, 17.968], [-0.15, 9.679, 21.642], [5.142, 7.928, 23.599], [7.502, 8.015, 18.342], [7.507, 4.395, 18.468], [2.7, 4.431, 23.663], [3.849, 6.178, 23.232], [10.106, 6.153, 19.598], [5.1, 9.673, 21.64], [1.545, 1.023, 16.115], [8.74, 2.8, 17.977], [6.236, 4.47, 20.005], [-0.143, 6.173, 21.649], [0.96, 2.746, 18.058], [-0.109, 0.922, 23.602], [7.624, 9.675, 21.846], [0.849, 6.131, 18.008], [6.149, 10.001, 15.662], [4.561, 7.807, 14.625], [6.685, 8.909, 13.51], [3.888, 2.18, 9.457], [2.026, 8.535, 14.126], [2.764, 2.506, 15.022], [7.876, 0.83, 16.126], [-0.223, 8.954, 14.713], [6.153, 9.774, 18.002], [8.896, 8.062, 12.868], [6.82, 6.021, 15.537], [9.982, 7.114, 16.194], [0.793, 7.817, 12.235], [8.684, 6.262, 14.489], [3.72, 6.053, 15.601], [-0.511, 0.755, 14.94], [6.22, 7.859, 19.914], [7.246, 4.565, 12.303]]}, "run_times": ["melt and quench of 2 cells with the learned potential PET-MAD, 64 runs (163 atoms): 2,840 to 6,545 s each on 4 vCPUs (AMD EPYC, Intel Xeon).", "r²SCAN relaxation, 112 runs (163 atoms): 130 to 1,193 s each on 16 vCPUs (AMD EPYC, Intel Xeon).", "HSE06 single point, 4 runs (163 atoms): 837 to 1,008 s each on 16 vCPUs (Intel Xeon)."]}